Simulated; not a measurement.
{"title": "A matched pair for the selective deposition of HfO₂: HfCl₄, with BuSH as the inhibitor, on Cu(111) and on fluorinated SiO₂", "precursor": "HfCl₄ [hafnium tetrachloride]", "inhibitor": "BuSH [butanethiol]", "co-reactant": "H₂O [water]", "series": ["Selective deposition: HfCl₄ [hafnium tetrachloride], after BuSH [butanethiol], on two surfaces. The first is bare Cu(111), and the second is each member in turn"], "method": "Plane-wave PAW DFT, on periodic slabs. Learned potentials quenched any glass and proposed the poses and paths, and r²SCAN+rVV10 refined the lowest, so it gives the structures, bond lengths and charges. The other functionals' energies are single points on those structures, with hybrids only where the slab has a gap. A lower pose or path may exist, and only a few sorts of first reaction were searched. On a layer those were up to three sorts at what is left of the surface, and one attack on the inhibitor.", "known_errors": "Such calculations failed our test of whether they predict a measured selectivity. A kinetic rule, which we fixed beforehand, turned their energies into a call of growth on one surface, on the other, or with no selectivity. It was right for 22 of 50 published cases (44%), where always saying “no selectivity” is right for 25. Of the 25 selective cases it got 6 and had 3 backwards, and it called 9 of the other 25 selective. Where all the functionals agreed it was right for 19 of 38. On 24 further cases it got 11, as does that same guess. This tests the slabs, the energies and that rule together, and says nothing of any one energy's accuracy. The simpler comparisons of rates that are given here weren't tested themselves, and neither they nor the methods' agreement should be read as a forecast of whether or where a film grows. Each surface is one small, ideal patch, which is taken to stay as it is. A rate is that of the most reactive site that was found, however scarce, so a face with few such sites can seem as reactive as one with many. Steps, grain boundaries, dirt, later reactions, the precursor's decomposition in the gas and the growth of nuclei are left out, so a ratio of first steps' rates isn't a film's selectivity. This method's transition states missed our check against measurements: r²SCAN+rVV10 put 18 of 19, mostly of small molecules on silicon and metals, lower against the gas than experiments do, and was off by 0.38 eV on average (76% of their mean size, or 3.7 decades in a rate at 250 °C), and rev-vdW-DF2 by 0.30 eV (59%). A second check judged r²SCAN+rVV10's mean errors by pass marks that we fixed beforehand. Its measurements are mostly of small molecules, and its desorptions mostly of weakly bound ones, near 200 K. The 55 free-energy barriers to desorption from metals were 22% off, mostly too high, which passes, but is no better than guessing one value for all (rev-vdW-DF2 was 30% off, mostly too low, and misses). Without Au and Ag r²SCAN+rVV10's error is 32%, which would miss. The 31 on bare oxides and graphite were 18% off, which passes (rev-vdW-DF2 was 29% off, and misses). The 20 prefactors of desorption were 1.5 decades off, mostly too high, which only just passes, but is no better than guessing one value for all. The 16 free-energy barriers to a first reaction on metals were 26% off, mostly too low, which misses (rev-vdW-DF2 was 26% off, mostly too low, and misses). The 14 free-energy barriers to a layer's decomposition on metals were 51% off, mostly too high, which misses, and is no better than guessing one value for all (rev-vdW-DF2 was 50% off, and misses). The worst was four times too high, in a perfect layer that left its fragments no free site, and 3 more layers gave no value. The 10 chances that a precursor reacts at a collision were 4.2 decades off, too high in 8, which misses, and is no better than guessing one value for all (rev-vdW-DF2 was 4.0 decades off, too high in 8, and misses). About half of those references are our estimates from the dose that saturates a face, whereas the calculation is for its best site. The 12 chances that H₂ or CH₄ reacts at a collision with a metal were 1.6 decades off, too high in 12, which passes (rev-vdW-DF2 was 1.0 decades off, too high in 10, and passes). The 43 full layers' densities were 27% off, which misses. On metals the outcome was right for 42 of 43 molecules that react on heating, and 18 of 27 that leave whole, which misses. Another 5 of its slowest cases hadn't ended. No rate was checked for a precursor of Mo, Ru or Hf, on a native oxide, or for any precursor on a layer. The fluorinated SiO₂ slab isn't in its lowest form. The values here count from the slab as it was prepared, unless they say otherwise.", "definitions": "Energies are electronic ones, in eV, with no zero-point term. A binding energy, a top and a reaction energy count from the surface and the molecule apart, and are negative where they lie lower. A reaction's top is its highest saddle, or what stands in for one, and its products may lie higher still. Its barrier is that top above the whole molecule's bound state, as it's given. No barrier was searched between that state and the gas or a path's start, so the desorption barrier is taken as the binding's size. A reaction's values are those of the site where its path was followed, and its product may lie lower at another. A table of the fastest reaction's rates takes each method's own fastest at each temperature. But on a layer each reaction's way in from the gas was followed too, and gives the top where it's the harder step. A layer's loss counts from the intact layer, with any co-reactant apart. It's that of one of the better-held molecules, so a weaker one may go sooner, and the last ones later. A method that has no value for it is given r²SCAN+rVV10's in the fates. Those and the uptakes are a freshly dosed layer's, before any co-reactant. A star marks what is bound to the surface, and ·H a molecule or ligand that has taken up a hydrogen.", "rates": {"about": "Rates are by transition-state theory, from each named method's energies on r²SCAN+rVV10's structures, with a value for each temperature. The spread is the range of the methods' logarithms. rev-vdW-DF2 and optB88-vdW are close kin, so their agreement shows little. Gases are ideal, with their translation, rigid rotation, symmetry number and spin. Calculated vibrations are r²SCAN+rVV10's harmonic ones, of the whole molecule and of the surface's light atoms that it engages. A small imaginary one counts as real, and any under 50 cm⁻¹ is raised to that. Vibrations from the clean face are r²SCAN+rVV10's harmonic ones for the same sort of state without the inhibitor, so they leave out any entropy that crowding takes. Estimated vibrations come from a rule of ours, which turns a gas's rigid motions into soft vibrations and is fitted to calculated ones, so their prefactors are only typical ones. On 919 calculated states, most of them outside that fit, it misses the free energy's thermal part by 12% on average (about 13-fold in a rate at 280 °C), and by far more with bulky ligands, so it's shifted to match a like calculated state where there is one. Every site is taken to cover 0.2 nm², to match the calculated one, to ignore its neighbours and to trap each molecule that strikes it while it's empty. Desorption follows from that by detailed balance. “At once” marks a constant over kT/h, about 10¹³ s⁻¹, where this theory fails and no spread is given. A reaction's rate is how fast an unreacted site is converted for good, if that were its only reaction. A product can fall back until its by-product leaves, or until a further step uses it up, which is assumed to take a second. Only the time that a site spends unreacted is counted, so a rate can exceed that step's. A layer's group that leaves as a molecule counts as lost only once it's in the gas. An H atom that splits off an arriving molecule on a metal is assumed not to return. The rate includes the wait for a molecule, so it can't exceed the collisions, and methods that all reach that limit may still differ on the barrier. Tunnelling, other conformers and a weakly bound molecule's free gliding are left out, so the spread isn't the whole error. These are single steps on an ideal face, and not rates of growth.", "celsius": [150, 250, 350], "pressures_Pa": {"precursor": 10, "inhibitor": 100, "co-reactant": 100}}, "surfaces": {"Cu(111)": {"is": "bare Cu(111)", "work_function_eV": {"r²SCAN+rVV10": 4.93}}, "fluorinated SiO₂": {"is": "amorphous SiO₂ with 4.1 F per nm²", "note": "This is one patch of 1.5 nm² of one glass, whose sites differ from each other and from other patches'. It has strained small rings, and hollows about 5 Å deep. Its highest filled level lies at its back.", "slab's_band_edges_from_the_vacuum_eV": {"r²SCAN+rVV10": {"highest_filled": -8.84, "lowest_empty": -2.34}, "HSE06-D3(BJ)": {"highest_filled": -9.82, "lowest_empty": -2.16}}}}, "precursor_on_the_clean_surfaces": {"Cu(111)": {"cell": "0.88 nm², 64 atoms before the gas, 4×4 k-points and 510 eV", "whole_molecule": {"held_by": "4 bonds between its Hf and the face's Cu and 3 bonds between its Cl and the face's Cu", "shortest_distances_Å": {"its Hf to the face's Cu": 2.51, "its Cl to the face's Cu": 2.43}, "its_most_stretched_bond": "Hf–Cl, by 8%", "bader_charge_of_the_bound_molecule_e": -0.3, "binding_energy_eV": {"r²SCAN+rVV10": -1.24, "rev-vdW-DF2": -0.72, "optB88-vdW": -0.78, "spread": "0.52 eV (42%)"}, "vibrations": "calculated", "desorption": {"log10_prefactor_per_second_at_250_C": 16.5, "log10_rate_constant_per_second": {"r²SCAN+rVV10": [3.0, 5.6, 7.4], "rev-vdW-DF2": [9.2, 10.6, 11.6], "optB88-vdW": [8.5, 10.1, 11.1], "spread": [6.2, 5.0, 4.2]}}}, "fastest_reaction_by_r²SCAN+rVV10_at_250_C": {"equation": "HfCl₄ → HfCl₃* + Cl*", "doubts": ["Some of these results are doubtful; see the notes after them."], "sort": "scission of its Hf–Cl bond", "lengths_at_its_top_Å": {"Hf–Cl, parting": 2.95}, "bader_charge_of_the_gas's_atoms_at_its_end_e": -0.21, "reaction_energy_eV": {"r²SCAN+rVV10": -1.19, "rev-vdW-DF2": -0.71, "optB88-vdW": -0.77, "spread": "0.48 eV (40%)"}, "vibrations": "calculated", "log10_prefactor_per_second_at_250_C": 12.8, "notes_on_the_results": {"doubts": ["By r²SCAN+rVV10 at 250 °C its product mostly falls back, so its rate rests on the assumed further step, and would be higher if that is quicker, as when its parts move apart on the metal or one of them desorbs."]}}}, "fluorinated SiO₂": {"cell": "1.45 nm², 95 atoms before the gas, 1×1 k-points and 570 eV", "whole_molecule": {"held_by": "1 bond between its Hf and the face's F", "shortest_distances_Å": {"its Hf to the face's F": 2.68}, "bader_charge_of_the_bound_molecule_e": 0.04, "binding_energy_eV": {"r²SCAN+rVV10": -0.62, "rev-vdW-DF2": -0.45, "optB88-vdW": -0.72, "HSE06-D3(BJ)": -0.74, "ωB97M-V": -0.67, "spread": "0.29 eV (47%)"}, "vibrations": "calculated", "desorption": {"log10_prefactor_per_second_at_250_C": 16.4, "log10_rate_constant_per_second": {"r²SCAN+rVV10": [10.3, 11.5, 12.3], "rev-vdW-DF2": [12.4, "at once", "at once"], "optB88-vdW": [9.2, 10.6, 11.5], "HSE06-D3(BJ)": [8.8, 10.3, 11.3], "ωB97M-V": [9.8, 11.1, 11.9], "spread": [3.6, null, null]}}}, "fastest_reaction_by_r²SCAN+rVV10_at_250_C": {"equation": "F* + HfCl₄ → Cl* + HfFCl₃", "doubts": ["Some of these results are doubtful; see the notes after them."], "sort": "a swap of its Cl for the face's F", "lengths_at_its_top_Å": {"F–Si, parting": 1.94, "Hf–F, forming": 2.03, "Cl–Si, forming": 2.16}, "reaction_energy_with_the_by_product_in_the_gas_eV": {"r²SCAN+rVV10": 0.36, "rev-vdW-DF2": 0.28, "optB88-vdW": 0.28, "HSE06-D3(BJ)": 0.31, "ωB97M-V": 0.32, "spread": "0.08 eV (22%)"}, "desorption_barrier_of_the_by_product_eV": {"r²SCAN+rVV10": 0.39, "rev-vdW-DF2": 0.25, "optB88-vdW": 0.47, "HSE06-D3(BJ)": 0.49, "ωB97M-V": 0.42, "spread": "0.24 eV (62%)"}, "vibrations": "calculated and estimated", "log10_prefactor_per_second_at_250_C": 12.2, "notes_on_the_results": {"doubts": ["Its top has no imaginary vibration among the atoms that were moved, so it's very flat, or needs more of the face to move."]}}, "other_reactions": [{"equation": "HfCl₄ → HfCl₃* + Cl*, opening one of the face's Si–O bonds", "r²SCAN+rVV10": {"reaction_energy_eV": -0.57}, "notes_on_the_results": {"doubts": ["At 250 °C its product mostly falls back."]}}]}}, "inhibitor_on_the_clean_surfaces": {"Cu(111)": {"cell": "0.88 nm², 64 atoms before the gas, 4×4 k-points and 510 eV", "whole_molecule": {"held_by": "1 bond between its S and the face's Cu", "shortest_distances_Å": {"its S to the face's Cu": 2.34}, "bader_charge_of_the_bound_molecule_e": 0.05, "binding_energy_eV": {"r²SCAN+rVV10": -1.14, "rev-vdW-DF2": -0.9, "optB88-vdW": -1.0, "spread": "0.24 eV (21%)"}, "vibrations": "calculated", "desorption": {"log10_prefactor_per_second_at_250_C": 17.3, "log10_rate_constant_per_second": {"r²SCAN+rVV10": [4.6, 7.0, 8.7], "rev-vdW-DF2": [7.4, 9.3, 10.6], "optB88-vdW": [6.3, 8.4, 9.9], "spread": [2.8, 2.3, 1.9]}}}, "fastest_reaction_by_r²SCAN+rVV10_at_250_C": {"equation": "BuSH → SBu* + H*, by S–H scission", "doubts": ["Some of these results are doubtful; see the notes after them."], "sort": "scission of its S–H bond", "lengths_at_its_top_Å": {"S–H, parting": 1.67}, "bader_charge_of_the_gas's_atoms_at_its_end_e": -0.68, "reaction_energy_eV": {"r²SCAN+rVV10": -1.89, "rev-vdW-DF2": -1.42, "optB88-vdW": -1.44, "spread": "0.47 eV (25%)"}, "vibrations": "calculated", "log10_prefactor_per_second_at_250_C": 13.1, "notes_on_the_results": {"doubts": ["Its reaction energy is that of a lower form of the product, to which no way was calculated."]}}, "other_reactions": [{"equation": "BuSH → SH* + C₄H₉*", "doubts": ["Some of these results are doubtful; see the notes after them."], "r²SCAN+rVV10": {"reaction_energy_eV": -1.34}, "notes_on_the_results": {"doubts": ["At 250 °C its product mostly falls back.", "Its reaction energy is that of a lower form of the product, to which no way was calculated."]}}]}, "fluorinated SiO₂": {"cell": "1.45 nm², 95 atoms before the gas, 1×1 k-points and 570 eV", "whole_molecule": {"held_by": "no bond or hydrogen bond, going by distances", "shortest_distances_Å": {"its H to the face's F": 2.35}, "bader_charge_of_the_bound_molecule_e": 0.04, "binding_energy_eV": {"r²SCAN+rVV10": -0.65, "rev-vdW-DF2": -0.57, "optB88-vdW": -0.86, "HSE06-D3(BJ)": -0.73, "ωB97M-V": -0.72, "spread": "0.29 eV (45%)"}, "vibrations": "calculated", "desorption": {"log10_prefactor_per_second_at_250_C": 17.0, "log10_rate_constant_per_second": {"r²SCAN+rVV10": [10.6, 11.8, 12.7], "rev-vdW-DF2": [11.6, 12.7, "at once"], "optB88-vdW": [8.2, 9.9, 11.0], "HSE06-D3(BJ)": [9.7, 11.2, 12.1], "ωB97M-V": [9.8, 11.2, 12.1], "spread": [3.4, 2.8, null]}}}, "fastest_reaction_by_r²SCAN+rVV10_at_250_C": {"equation": "F* + BuSH → SBu* + HF", "sort": "condensation of its S–H with the face's F", "lengths_at_its_top_Å": {"F–Si, parting": 1.92, "H–S, parting": 1.57, "H–F, forming": 1.21, "S–Si, forming": 2.25}, "reaction_energy_with_the_by_product_in_the_gas_eV": {"r²SCAN+rVV10": 0.64, "rev-vdW-DF2": 0.55, "optB88-vdW": 0.4, "HSE06-D3(BJ)": 0.42, "ωB97M-V": 0.56, "spread": "0.24 eV (38%)"}, "desorption_barrier_of_the_by_product_eV": {"r²SCAN+rVV10": 0.32, "rev-vdW-DF2": 0.28, "optB88-vdW": 0.3, "HSE06-D3(BJ)": 0.27, "ωB97M-V": 0.26, "spread": "0.06 eV (19%)"}, "vibrations": "calculated and estimated", "log10_prefactor_per_second_at_250_C": 12.4}, "other_reactions": [{"equation": "BuSH → SBu* + H*, by S–H scission, opening one of the face's Si–O bonds", "doubts": ["Some of these results are doubtful; see the notes after them."], "r²SCAN+rVV10": {"reaction_energy_eV": -0.22}, "notes_on_the_results": {"doubts": ["At 250 °C its product mostly falls back.", "Its top has no imaginary vibration among the atoms that were moved, so it's very flat, or needs more of the face to move."]}}]}}, "inhibitor_layers": {"Cu(111)": {"form": "a layer of C₄H₉S from BuSH, held by S–Cu bonds (BuSH → C₄H₉S* + ½ H₂)", "molecules_in_the_cell": 9, "molecules_per_nm2": 6.1, "height_Å": 7.9, "bonds_to_the_face": {"S–Cu": {"for_each_molecule": 3.0, "mean_Å": 2.31}}, "share_of_the_face_hidden_from_above": 0.97, "widest_opening_from_above_Å": 0.4, "widest_opening_with_one_missing_Å": 2.2, "energy_of_adding_the_first_eV": {"r²SCAN+rVV10": -1.59, "rev-vdW-DF2": -1.2, "optB88-vdW": -1.23, "spread": "0.39 eV (25%)"}, "loss_by_heat": {"equation": "C₄H₉S* → C₄H₉* + S*", "doubts": ["Some of these results are doubtful; see the notes after them."], "reaction_energy_eV": {"r²SCAN+rVV10": 1.39, "rev-vdW-DF2": 1.29, "optB88-vdW": 1.25, "spread": "0.14 eV (10%)"}, "vibrations": "calculated and estimated", "log10_rate_of_crossing_its_top_per_molecule_per_second": {"r²SCAN+rVV10": [-5.1, -1.6, 0.7], "rev-vdW-DF2": [-3.7, -0.5, 1.7], "optB88-vdW": [-3.4, -0.3, 1.9], "spread": [1.7, 1.3, 1.2]}, "notes_on_the_results": {"doubts": ["By r²SCAN+rVV10 at 250 °C its product mostly falls back, so its rate of crossing is an upper limit on its decomposing by this path.", "In C₄H₉S* → C₄H₉* + S* nothing was followed to the gas. Its products lie where the path ended, which may be far above their lowest places. So the molecule may decompose nearly as fast as it crosses that top."]}}, "loss_by_H₂O": {"equation": "C₄H₉S* + H₂O → BuSH + OH*", "doubts": ["Some of these results are doubtful; see the notes after them."], "reaction_energy_with_the_by_product_in_the_gas_eV": {"r²SCAN+rVV10": 1.75, "rev-vdW-DF2": 1.65, "optB88-vdW": 1.76, "spread": "0.11 eV (6%)"}, "the_same_with_the_product_settled_to_a_lower_form_which_the_rates_do_not_use_eV": {"r²SCAN+rVV10": 1.51, "rev-vdW-DF2": 1.42, "optB88-vdW": 1.52, "spread": "0.10 eV (7%)"}, "vibrations": "calculated", "notes_on_the_results": {"doubts": ["A stretch of its way has no located saddle, and a higher one may lie there.", "This is of H₂O's binding. No bound state of the whole molecule was found."]}}}, "fluorinated SiO₂": {"no_layer": "No layer was built, since by r²SCAN+rVV10 the whole molecule leaves within a second even at 100 °C, and no reaction that was found would leave a lasting product within an hour at 1 kPa and up to 400 °C."}}, "precursor_on_a_full_layer": {"Cu(111)": {"note": "These take the layer as given, though r²SCAN+rVV10 doesn't show it to stay at 350 °C.", "cell": "1.48 nm², with 234 atoms in the slab and its layer, 2×2 k-points and a cutoff of 510 eV", "whole_molecule": {"held_by": "no bond or hydrogen bond, going by distances", "shortest_distances_Å": {"its Hf to an inhibitor's H": 2.91}, "height_of_its_Hf_above_the_undisturbed_layer's_highest_heavy_atom_Å": 3.7, "bader_charge_of_the_bound_molecule_e": -0.02, "binding_energy_eV": {"r²SCAN+rVV10": -0.3, "rev-vdW-DF2": -0.29, "optB88-vdW": -0.44, "spread": "0.15 eV (50%)"}, "vibrations": "estimated", "desorption": {"log10_rate_constant_per_second": {"r²SCAN+rVV10": ["at once", "at once", "at once"], "rev-vdW-DF2": ["at once", "at once", "at once"], "optB88-vdW": [12.5, "at once", "at once"]}}}, "fastest_reaction_by_r²SCAN+rVV10_at_250_C": {"equation": "HfCl₄ → HfCl₃* + Cl*", "doubts": ["Its way in between the inhibitors wasn't followed all the way from the gas, and may have a higher point.", "Some of these results are doubtful; see the notes after them."], "sort": "scission of its Hf–Cl bond", "lengths_at_its_top_Å": {"Hf–Cl, parting": 3.44}, "vibrations": "from the clean face and estimated", "log10_prefactor_per_second_at_250_C": 12.7, "notes_on_the_results": {"doubts": ["Its product is a neutral HfC₄H₉SCl₃ with no bond to the face or the layer, which could desorb. That wasn't calculated, so its rate isn't that of anything's staying, and leaves out any escape before that product falls back.", "The search moved inhibitors by up to 2.3 Å across the face, and the energies include that. No barrier to those moves was calculated, so the layer may block more than this shows.", "Other bonds changed too, or an inhibitor was pushed up, and the energies include that."]}}}}, "precursor_on_a_layer_with_one_molecule_missing": {"Cu(111)": {"note": "These take the layer as given, though r²SCAN+rVV10 doesn't show it to stay at 350 °C.", "cell": "1.48 nm², with 220 atoms in the slab and its layer, 2×2 k-points and a cutoff of 510 eV", "not_searched": ["The products of scission of its Hf–Cl bond didn't keep their bonds as DFT relaxed them."], "whole_molecule": {"held_by": "no bond or hydrogen bond, going by distances", "shortest_distances_Å": {"its Hf to an inhibitor's H": 3.04}, "height_of_its_Hf_above_the_undisturbed_layer's_highest_heavy_atom_Å": 1.5, "bader_charge_of_the_bound_molecule_e": 0.01, "binding_energy_eV": {"r²SCAN+rVV10": -0.52, "rev-vdW-DF2": -0.45, "optB88-vdW": -0.69, "spread": "0.24 eV (46%)"}, "vibrations": "estimated", "desorption": {"log10_prefactor_per_second_at_250_C": 16.5, "log10_rate_constant_per_second": {"r²SCAN+rVV10": [11.6, 12.6, "at once"], "rev-vdW-DF2": [12.4, "at once", "at once"], "optB88-vdW": [9.6, 10.9, 11.8], "spread": [2.8, null, null]}}}}}, "comparison": {"about": "These are calculated steps on ideal slabs, and no forecast of whether or where a film grows, even where the methods agree. A rule that we built on such steps called 22 of 50 published cases of selective deposition rightly (44%), where always saying “no selectivity” gets 25. What follows comes from the same states as the rates above. The precursor's uptake is how often an empty site gains it for at least a second. Where the bound molecule stays that long, every collision is assumed to count, less any that a calculated saddle before that state turns back. Otherwise it's the collisions times the chance of its likeliest reaction that leaves its central atom there. It has a range where a product can fall back or carry that atom off, or where the whole molecule, if it ignored its neighbours, would fill most sites but leaves within a second, as the further step that uses that state up takes a second or no time. Where r²SCAN+rVV10 has a by-product leave within that second, its calculated exit is the further step, and gives no range. By our own criterion the inhibitor stays where a lone molecule takes the layer's form within 100 s at 100 Pa, and then can't return to the gas within a second. A form that loses an H to a metal, or an acidic one to a bare metallic nitride's N or a metal's adsorbed O (whose hop to the metal is assumed), stays instead unless it's over 0.2 eV uphill in free energy, with that H adsorbed or gone as H₂ at 0.1 Pa, and always where we lack the H's energy. The layer is then taken to be complete, unless heat removes one of its molecules, or takes one over the top of a scission on a metal (other than a β hydrogen's), within a second, which may only thin it, and the precursor then has no rate. Nor has it where a form that wouldn't last crosses such a top, or loses one of two fragments other than H, sooner than it returns to the gas. Otherwise, where no form stays the surface is taken to be clean, though a few molecules may still break there, and where only another form does, whose layer wasn't calculated, the precursor has no rate. A layer is full by our own cut-off on what a further molecule gains, and a missing molecule's site is as it was before the inhibitor came. Further bonds, cross-links and reactions of a molecule's leftover ligands are left out, and only a few sorts of loss were searched. A form that has given off a by-product is assumed not to return, though on a hydroxylated oxide it might, by taking a neighbouring OH's proton.", "the_inhibitor's_fate": {"Cu(111)": {"r²SCAN+rVV10": ["stays", "stays", "may decompose"], "rev-vdW-DF2": ["stays", "stays", "may decompose"], "optB88-vdW": ["stays", "stays", "thins or decomposes"]}, "fluorinated SiO₂": {"r²SCAN+rVV10": ["reacts too slowly to stay", "reacts too slowly to stay", "reacts too slowly to stay"], "rev-vdW-DF2": ["reacts too slowly to stay", "reacts too slowly to stay", "reacts too slowly to stay"], "optB88-vdW": ["reacts too slowly to stay", "reacts too slowly to stay", "reacts too slowly to stay"], "HSE06-D3(BJ)": ["reacts too slowly to stay", "reacts too slowly to stay", "reacts too slowly to stay"], "ωB97M-V": ["reacts too slowly to stay", "reacts too slowly to stay", "reacts too slowly to stay"]}}, "log10_of_the_precursor's_uptake_on_Cu(111)_over_that_on_fluorinated SiO₂": {"without the inhibitor": {"r²SCAN+rVV10": ["6.7 to 12.4", "3.1 to 12.9", "0.7 to 13.6"], "rev-vdW-DF2": ["2.8 to 13.8", "0.0 to 13.7", "-1.9 to 14.2"], "optB88-vdW": ["0.8 to 11.6", "-1.6 to 11.4", "-3.2 to 12.3"], "spread": [5.9, 4.7, 3.9]}}, "at_250_C": {"the inhibitor": "By r²SCAN+rVV10, on Cu(111) the inhibitor stays, and on fluorinated SiO₂ it reacts too slowly to stay. On Cu(111) heat breaks up a better-held molecule of the layer in very roughly 10^2 s (C₄H₉S* → C₄H₉* + S*, +1.4 eV), though its fragments lie so high, where its path ended, that they would nearly always rejoin. What that leaves can differ from the calculated gap.", "without the inhibitor": "By r²SCAN+rVV10, on Cu(111) the precursor is taken up by reacting (HfCl₄ → HfCl₃* + Cl*), at about 10^-1 s⁻¹, or at about 10^4 s⁻¹ if that product, which can fall back, is used up at once. On fluorinated SiO₂ the precursor is taken up by reacting (HfCl₄ → HfCl₃* + Cl*, opening one of the face's Si–O bonds), at about 10^-9 s⁻¹, or at about 10^-5 s⁻¹ if the product of another path (F* + HfCl₄ → Cl* + HfFCl₃), which can fall back or desorb, is used up at once. Its calculated uptake is at least tenfold faster on Cu(111) by r²SCAN+rVV10, but left undecided between the two by rev-vdW-DF2 and optB88-vdW."}}}